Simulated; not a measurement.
{"formula": "BaCl2·H2O", "space_group": "Pnma", "property": "Seebeck coefficient against doping and temperature", "of": {"carriers": "holes"}, "method": {"name": "Boltzmann equation at a constant relaxation time, on HSE06's bands with spin–orbit coupling", "program": "The DFT code and BoltzTraP2 26.3.1", "known_error": "In our only tests with gaps over 1 eV in r²SCAN, on three oxides and TiCoSb, whose gaps reach 2.2 eV, it fell short of all 14 measured coefficients, typically by a third. Our tests had bands that were fitted to HSE06's levels at fewer k-points. Our checks add no k-points between the lines that a note describes, so a value can occasionally be off by several times what they show, above all where many bands cross near an edge, as in a supercell."}, "notes": ["Each mass is that of one parabolic band with as many holes and the same conductivity or Seebeck coefficient.", "The values without an axis are for grains of all orientations side by side.", "While one sign of carrier conducts, the coefficient depends on how the relaxation time changes with energy, and not on its length. The second set of values has scattering in proportion to the density of states, which in doped crystals missed measurements by more, nearly always falling short, and sometimes had the wrong sign.", "Doping only moves the Fermi level in the static crystal's bands, which is crude at 10²¹ per cm³. Phonon drag and polarons are left out, and whether the crystal can be so doped or so heated isn't calculated.", "The remaining notes are on the crystal's structure and ground state.", "The gap in r²SCAN is typically 20 to 30% too narrow, by our tests."], "caution": "Some of these results are doubtful; see the notes after them.", "values": {"net_doping_per_cm3": [1e+18, 1e+19, 1e+20, 1e+21], "seebeck_coefficient_microvolt_per_K": {"300 K": [585, 388, 205, 82], "600 K": [709, 511, 317, 147], "900 K": [777, 579, 382, 195]}, "seebeck_coefficient_with_scattering_by_density_of_states_microvolt_per_K": {"300 K": [506, 309, 124, 0], "600 K": [619, 421, 226, 55], "900 K": [690, 491, 294, 108]}, "seebeck_coefficient_by_axis_microvolt_per_K": {"a": {"300 K": [568, 371, 186, 60], "600 K": [683, 485, 291, 122], "900 K": [754, 556, 359, 174]}, "b": {"300 K": [611, 414, 234, 106], "600 K": [738, 540, 345, 167], "900 K": [795, 596, 399, 208]}, "c": {"300 K": [597, 400, 214, 77], "600 K": [719, 521, 327, 159], "900 K": [791, 592, 395, 210]}}, "conductivity_over_relaxation_time_1e18_per_ohm_m_s": {"300 K": [0.012, 0.12, 1.1, 6.6], "600 K": [0.0068, 0.067, 0.65, 4.9], "900 K": [0.0043, 0.042, 0.42, 3.5]}, "conductivity_over_relaxation_time_by_axis_1e18_per_ohm_m_s": {"a": {"300 K": [0.02, 0.2, 1.7, 8.3], "600 K": [0.0094, 0.093, 0.88, 5.9], "900 K": [0.0052, 0.052, 0.51, 4.0]}, "b": {"300 K": [0.01, 0.1, 0.97, 8.0], "600 K": [0.0073, 0.072, 0.71, 6.1], "900 K": [0.0051, 0.051, 0.5, 4.5]}, "c": {"300 K": [0.0061, 0.061, 0.57, 3.5], "600 K": [0.0037, 0.036, 0.35, 2.7], "900 K": [0.0024, 0.024, 0.24, 2.1]}}, "fermi_level_below_the_valence_band_top_eV": {"300 K": [-0.11, -0.05, 0.01, 0.11], "600 K": [-0.31, -0.19, -0.06, 0.07], "900 K": [-0.53, -0.35, -0.17, 0.02]}, "conductivity_mass_in_electron_masses": {"300 K": [2.3, 2.3, 2.6, 4.3], "600 K": [4.2, 4.2, 4.3, 5.8], "900 K": [6.6, 6.6, 6.8, 8.0]}, "seebeck_mass_in_electron_masses": {"300 K": [2.0, 2.0, 2.2, 2.8], "600 K": [2.7, 2.7, 2.7, 3.0], "900 K": [3.0, 3.0, 3.0, 3.1]}, "highest_power_factor_over_relaxation_time_1e10_W_per_m_K2_s": {"300 K": 5.1, "600 K": 11, "900 K": 13}, "doping_at_that_power_factor_per_cm3": {"300 K": 3e+20, "600 K": 7e+20, "900 K": 1e+21}, "seebeck_coefficient_at_that_power_factor_microvolt_per_K": {"300 K": 138, "600 K": 167, "900 K": 195}, "gap_of_these_bands_eV": 6.59}, "structure": {"cell": {"a": 11, "b": 4.515, "c": 9.124}, "sites": [["Ba", "4c", 0.1916, 0.25, 0.1013], ["O", "4c", 0.1535, 0.25, 0.5912], ["H", "4c", 0.0824, 0.25, 0.6551], ["H", "4c", 0.1185, 0.25, 0.494], ["Cl", "4c", 0.3783, 0.25, 0.8297], ["Cl", "4c", 0.3967, 0.25, 0.377]], "relaxed_in": "r²SCAN", "starting_structure": "a calculated one from the Materials Project"}, "ground_state": {"method": "r²SCAN", "program": "dft", "energy_above_hull_meV_per_atom": 1, "magnetic_order": "none"}, "notes_on_the_results": {"notes": ["HSE06's levels were calculated at every k-point. A rough fit to them, from r²SCAN's bands, served only to choose the first of those k-points.", "The bands have a gap of 6.59 eV, against a gap of 5.89 eV in r²SCAN with spin–orbit coupling.", "Within 0.3 eV of their top, the valence bands have maxima at Γ (one valley), at a point near k = (0.5, 0.2, 0) (2 valleys, 0.11 eV lower), at Γ (one valley, 0.13 eV lower), at the zone-boundary point k = (0, 0.5, 0) (one valley, 0.23 eV lower) and further off at other points. Here k is in the reciprocal axes of the conventional cell. Valleys with a barrier of under 15 meV between them count as one. Where two bands cross, the interpolation can make the crossing look like a valley.", "The sums count the calculated bands' states within 1.2 eV of the band edges, with BoltzTraP2's limit on the Fermi function's argument (fd._FD_XMAX) set to 60. For the second set, our script finds the mean squared velocity at each energy in bins of 0.005 meV, on up to eight randomly shifted k-meshes.", "BoltzTraP2 interpolated the bands from 205 k-points that symmetry leaves distinct, and misses further points near the edges by about 2 meV. The crystal's lattice planes lie up to 11.0 Å apart, so each k-point near a band edge was put on a line of 12 across the zone, at right angles to those planes. As a check, the sums were repeated with lines of half as many, and with a Fourier series that is smoother from one line to the next, each time with other random shifts. That changes the given tables of Seebeck coefficients and conductivities by 4% or less, with a coefficient's size taken as at least 86 μV/K and at most 500.", "The highest power factor is sought among the dopings of 10¹⁷ to 10²¹ per cm³ that give the coefficient the carriers' own sign, and leave the Fermi level within 0.5 eV of the gap. At 900 K it is still rising at one of those limits."]}, "run_times": {"this_property": ["r²SCAN+SOC single point with band energies, 4 runs (24 atoms, 24 k-points): from 21 s (bands at 24 k-points) to 43 s (bands at 56 k-points) on 16 vCPUs (AMD EPYC), summing to 1.9 min.", "Gaussian-process model of a hybrid's correction to the bands, 4 runs: 1 to 3 s each on 4 vCPUs (Intel Xeon), summing to 8 s.", "HSE06+SOC single point with band energies, 3 runs (24 atoms, 8 k-points, light settings): from 2.2 min (bands at 12 k-points) to 3.3 min (bands at 18 k-points) on 16 vCPUs (AMD EPYC), summing to 8.3 min.", "HSE06+SOC single point with band energies, 3 runs (24 atoms, 8 k-points, light settings): from 4.8 min (bands at 15 k-points) to 34 min (bands at 122 k-points) on 16 vCPUs (Intel Xeon), summing to 68 min.", "BoltzTraP2, band interpolation and Boltzmann transport, 3 runs (24 atoms, 28 bands): from 38 s (205 irreducible k-points) to 42 s (147 irreducible k-points) on 4 vCPUs (AMD EPYC), summing to 2.0 min.", "BoltzTraP2, band interpolation and search for valleys (24 atoms, 28 bands, 83 irreducible k-points): 3 s on 4 vCPUs (AMD EPYC).", "Together these used 21 vCPU-hours."]}}